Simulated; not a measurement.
{"title": "On LiF(100), SiI₄ hands one I to one Li atom, and leaves with one of the surface's halogen atoms", "sort": "barrier of a ligand exchange", "process": "A model of a step in thermal atomic layer etching. Materials and reagents are varied systematically, so this pair needn't be a known or workable etch.", "equation": "F* + SiI₄ → I* + SiFI₃", "notation": "A star marks what is bound to the surface. Each gas is the one written molecule, though some would condense or form dimers, as those of Al and Ga do strongly.", "surface": "LiF(100). The reacting atom is one of the top Li atoms, chosen for its low coordination. It starts with 5 F as neighbours, of which no F is terminal. Only paths that hand the ligand to that atom were searched.", "series": [{"series": "On fluorides and fluorinated surfaces, SiI₄ hands one I to a metal atom, and leaves with one of the surface's halogen atoms", "what_changes": "the surface", "here": "LiF(100)"}, {"series": "On LiF(100), a reagent hands one I to one Li atom, and leaves with one of the surface's halogen atoms", "what_changes": "the reagent", "here": "SiI₄"}, {"series": "On LiF(100), SiL₄ hands one L to one Li atom, and leaves with one of the surface's halogen atoms", "what_changes": "the ligand L", "here": "I"}], "method": {"slab": "The slab was cut from the crystal, at r²SCAN+rVV10's lattice, as a stoichiometric and nonpolar one whose ending the learned potential PET-MAD chose. Both its sides were relaxed in r²SCAN+rVV10 before its lowest atoms were held. For this record DFT relaxed all but the 60 held atoms of the slab's 150 (Li₇₅F₇₅), in a periodic cell of 11.58 by 11.58 Å at 118° (1.18 nm²) that is 27.5 Å high.", "dft": "Plane-wave PAW DFT, with a cutoff of 570 eV (around which the plane waves fade out), the Γ point alone, Gaussian smearing of 0.02 eV and a dipole correction. Each gas is one molecule in a box, at the same cutoff. Structures were converged on r²SCAN+rVV10's own forces, to 0.03 eV/Å unless a doubt says otherwise, by our optimiser, in which a learned potential only chooses the next point. Each energy is then a single point with a search for lower electronic states, magnetic ones included. The values in HSE06-D3(BJ), rev-vdW-DF2, RPBE and ωB97M-V are such single points on r²SCAN+rVV10's structures, and not those methods' own minima or saddles. RPBE has no dispersion term, so can put a state that dispersion binds, as it does a large adsorbed molecule, far too high.", "search": "Paths were searched with the potential PET-MAD (PET-MAD-S 1.6, learned from r²SCAN without spin), with D3(BJ) added. From 64 choices of reacting atoms it relaxed 203 poses with the bonds half made, tried to climb from 32 of them to saddles, and drove the bonds from 20 other starts, and found 13 paths, repeats included. The choices were of these sorts: Si goes to a bridging F of the same Li atom; Si goes to a bridging F that isn't bonded to that Li atom. 3 of the lowest paths were then tried in DFT. The record gives one that runs downhill from the gas if there is one, and otherwise the lowest, preferring those without side reactions. Each saddle has a negative curvature in DFT, and was followed down on both sides. A lower path, or another reaction altogether, may exist. Any barrier between the gas and the path's start wasn't searched for in DFT. Where a path's products lie above its saddle, it was ranked mostly by their energy in the potential. The potential also searched for deeper bound states, from about 30 starts in which the ligand had already passed. In r²SCAN+rVV10, none had a rise to the products over 0.1 eV above the path's largest.", "zero_point_terms": "They are harmonic, from the vibrations of 15 atoms at and around the reacting bonds, with all the others held.", "warnings": "The optimiser's points go through the program's interface for dynamics, which can warn of a trajectory's energy whenever the search jumps to an unrelated structure. A real change of electronic state at a given structure shows against its single point, and is then listed as a doubt."}, "known_errors": ["This sort missed our check against the temperatures at which chlorosilanes begin to exchange Cl for F on fluoride powders, which tests only an order. Over 14 cases, the path's highest point over the free reagent in r²SCAN+rVV10 put 16 of 22 like pairs (73%) in the measured order, where the mark was 75% and chance gives 50%. No other reagent or sort of surface was tested. Si(CH₃)₄, which doesn't react, lay above SiCl₄ on 5 of the 5 fluorides that have both values, where the mark was 5 of 6. No single step's measured barrier was found.", "A search with twice the effort and another seed led DFT to a highest saddle or a product over 0.1 eV lower in 8 of 28 repeated cases (by up to 1.19 eV), and to another sort of outcome in 3. On bare oxides alone, it found a lower one in 4 of 7. A finer k-mesh changed 14 cases' energies by 0.003 eV on average (0.4% of their mean size), and by at most 0.01.", "Molecules and crystals passed our check of the changes between like cases, against measured or tabulated enthalpies, which include the vibrations that these energies lack. r²SCAN+rVV10's mean errors, with their shares of the enthalpies' mean size, were 0.17 eV (5%) for 19 sublimations of halides, 0.10 eV (9%) for 13 gaseous dimers and adducts, 0.31 eV (33%) for 9 gas reactions that each exchange two to four F for Cl (half of it from InF₃ alone) and 0.33 eV (35%) for 4 reactions that form gaseous acetylacetonates. In the first two groups its values mostly lie above the enthalpies. On r²SCAN+rVV10's structures the four shares were 4, 8, 50 and 52% in HSE06-D3(BJ); 11, 10, 39 and 46% in rev-vdW-DF2; 43, 42, 41 and 53% in RPBE; 4, 5, 35 and 24% in ωB97M-V.", "Energies are electronic ones, extrapolated to no smearing, with no zero-point, thermal or entropy terms and no spin–orbit coupling. They hold for this slab and coverage, and the slab's size wasn't varied for this case."], "doubts": ["Some of these results are doubtful; see the notes after them."], "reacting_bonds": {"site_and_mechanism": "Si goes to a bridging F of the same Li atom", "bonds_to_form": ["I155–Li52", "Si151–F129"], "bonds_to_break": ["Si151–I155"], "bonds_free_to_break_or_stay": ["F129–Li52"]}, "outcome": "Three saddles were found on the path. The step's largest rise is from the path's start to the products apart.", "values": [{"quantity": "barrier", "definition": "The energy of saddle 3 less that of the path's start. It's the path's largest rise from a minimum to a later saddle. Each method takes its own largest such value, among the sound states that it calculated, so in HSE06-D3(BJ), RPBE and ωB97M-V it's from the path's start to saddle 1.", "eV": {"r²SCAN+rVV10": 1.01, "HSE06-D3(BJ)": 0.95, "rev-vdW-DF2": 1.02, "RPBE": 1.07, "ωB97M-V": 0.95}, "agreement": "The slab's 4 methods with dispersion span 0.07 eV, or 7% of r²SCAN+rVV10's value.", "zero_point_term_to_add_eV": {"r²SCAN+rVV10": 0.02}}, {"quantity": "saddle's energy from the gas", "definition": "The energy of saddle 3 less that of the reactants apart. It's negative where the saddle lies below the gas's level. Each method takes its own largest such value, among the sound states that it calculated, so in HSE06-D3(BJ), RPBE and ωB97M-V it's from the reactants apart to saddle 1.", "eV": {"r²SCAN+rVV10": 0.52, "HSE06-D3(BJ)": -0.03, "rev-vdW-DF2": 0.63, "RPBE": 1.37, "ωB97M-V": 0.43}, "agreement": "The slab's 4 methods with dispersion lie on both sides of zero, and span 0.66 eV, or 127% of r²SCAN+rVV10's value. RPBE, without dispersion, has the same sign as r²SCAN+rVV10.", "zero_point_term_to_add_eV": {"r²SCAN+rVV10": 0.02}}, {"quantity": "reverse barrier", "definition": "The energy of saddle 3 less that of the path's end. It's the largest such rise on the way back from the path's end. Each method takes its own largest such value, among the sound states that it calculated, so in HSE06-D3(BJ), RPBE and ωB97M-V it's from the path's end to saddle 1.", "eV": {"r²SCAN+rVV10": 0.19, "HSE06-D3(BJ)": 0.22, "rev-vdW-DF2": 0.18, "RPBE": 0.26, "ωB97M-V": 0.21}, "agreement": "The slab's 4 methods with dispersion span 0.04 eV, or 21% of r²SCAN+rVV10's value.", "zero_point_term_to_add_eV": {"r²SCAN+rVV10": -0.01}}, {"quantity": "largest rise", "definition": "Each method's own largest rise from one state to a later one, between the reactants and the products, among the states that it calculated. In r²SCAN+rVV10 it's from the path's start to the products apart.", "eV": {"r²SCAN+rVV10": 1.69, "HSE06-D3(BJ)": 2.04, "rev-vdW-DF2": 1.56, "RPBE": 1.37, "ωB97M-V": 1.63}, "agreement": "The slab's 4 methods with dispersion span 0.48 eV, or 28% of r²SCAN+rVV10's value.", "zero_point_term_to_add_eV": {"r²SCAN+rVV10": 0.04}}, {"quantity": "adsorption energy", "definition": "The energy of the path's start less that of the reactants apart. It's negative where the gas binds, before it reacts. Only places near the reacting sites were searched.", "eV": {"r²SCAN+rVV10": -0.5, "HSE06-D3(BJ)": -0.98, "rev-vdW-DF2": -0.39, "RPBE": 0.3, "ωB97M-V": -0.52}, "agreement": "The slab's 4 methods with dispersion agree on the sign, and span 0.59 eV, or 118% of r²SCAN+rVV10's value. RPBE, without dispersion, has the opposite sign to r²SCAN+rVV10.", "zero_point_term_to_add_eV": {"r²SCAN+rVV10": 0.0}}, {"quantity": "reaction energy", "definition": "The energy of the products apart less that of the reactants apart. It's negative where the step releases energy. The surface after was relaxed from this path's end, and may not be in its lowest form.", "eV": {"r²SCAN+rVV10": 1.19, "HSE06-D3(BJ)": 1.06, "rev-vdW-DF2": 1.17, "RPBE": 0.94, "ωB97M-V": 1.11}, "agreement": "The slab's 4 methods with dispersion agree on the sign, and span 0.13 eV, or 11% of r²SCAN+rVV10's value. RPBE, without dispersion, has the same sign as r²SCAN+rVV10.", "zero_point_term_to_add_eV": {"r²SCAN+rVV10": 0.04}}, {"quantity": "reaction energy before anything leaves", "definition": "The energy of the path's end less that of the reactants apart.", "eV": {"r²SCAN+rVV10": 0.33, "HSE06-D3(BJ)": -0.25, "rev-vdW-DF2": 0.45, "RPBE": 1.11, "ωB97M-V": 0.23}, "agreement": "The slab's 4 methods with dispersion disagree on the sign, and span 0.70 eV, at least twice the size of r²SCAN+rVV10's value. RPBE, without dispersion, has the same sign as r²SCAN+rVV10.", "zero_point_term_to_add_eV": {"r²SCAN+rVV10": 0.03}}, {"quantity": "desorption energy of what leaves", "definition": "The energy of the products apart less that of the path's end. It includes the surface's relaxation afterwards, and no barrier to it was searched for.", "eV": {"r²SCAN+rVV10": 0.86, "HSE06-D3(BJ)": 1.32, "rev-vdW-DF2": 0.73, "RPBE": -0.17, "ωB97M-V": 0.88}, "agreement": "The slab's 4 methods with dispersion agree on the sign, and span 0.59 eV, or 69% of r²SCAN+rVV10's value. RPBE, without dispersion, has the opposite sign to r²SCAN+rVV10.", "zero_point_term_to_add_eV": {"r²SCAN+rVV10": 0.01}}, {"quantity": "reaction energy once the surface has settled", "definition": "The same equation's energy, with the surface after in the lowest form that a separate search found for the ligand on that atom. It was relaxed by DFT, at a cutoff of 570 eV throughout, and no path to it was calculated. This record's doubts don't cover that form.", "eV": {"r²SCAN+rVV10": -0.09, "rev-vdW-DF2": 0.07, "RPBE": 0.14, "HSE06-D3(BJ)": -0.25, "ωB97M-V": -0.16}, "agreement": "The slab's 4 methods with dispersion disagree on the sign, and span 0.32 eV. RPBE, without dispersion, has the opposite sign to r²SCAN+rVV10."}], "rate_constants": {"about": "log₁₀ of rates in s⁻¹ over one saddle at one site, by harmonic transition-state theory. Each takes its method's energies, and r²SCAN+rVV10's quantum vibrations of the atoms that the zero-point terms cover, with those under 50 cm⁻¹ raised to that. The spread is that of the methods with dispersion. It isn't the whole error, since tunnelling, other paths, anharmonic motion and the other atoms' entropy are left out. None is given where a barrier is too low for the theory, or from a molecule that the method binds by under 3kT. They haven't been checked against measurements, and aren't rates of growth or etching.", "tables": [{"of": "From the gas over saddle 3. It's for a free site and an ideal gas at 1 Torr, and holds while adsorbed molecules mostly desorb again. None is given where they would mostly fill the site. The products lie above this saddle, so the whole step can be far slower.", "rates": [{"celsius": 150, "log10_per_second": {"r²SCAN+rVV10": -7.2, "HSE06-D3(BJ)": -0.4, "rev-vdW-DF2": -8.5, "RPBE": -17.2, "ωB97M-V": -6.0}, "spread_in_decades": 8.1}, {"celsius": 250, "log10_per_second": {"r²SCAN+rVV10": -5.8, "HSE06-D3(BJ)": -0.3, "rev-vdW-DF2": -6.9, "RPBE": -13.9, "ωB97M-V": -4.9}, "spread_in_decades": 6.6}, {"celsius": 350, "log10_per_second": {"r²SCAN+rVV10": -4.8, "HSE06-D3(BJ)": -0.2, "rev-vdW-DF2": -5.7, "RPBE": -11.6, "ωB97M-V": -4.0}, "spread_in_decades": 5.5}]}, {"of": "From the path's start over saddle 3. The molecule can desorb instead, so this doesn't rank gases by how readily they react. The products lie above this saddle, so the whole step can be far slower.", "rates": [{"celsius": 150, "log10_per_second": {"r²SCAN+rVV10": 0.1, "HSE06-D3(BJ)": 1.2, "rev-vdW-DF2": 0.1, "RPBE": null, "ωB97M-V": 1.0}, "spread_in_decades": 1.1}, {"celsius": 250, "log10_per_second": {"r²SCAN+rVV10": 2.5, "HSE06-D3(BJ)": 3.3, "rev-vdW-DF2": 2.5, "RPBE": null, "ωB97M-V": 3.2}, "spread_in_decades": 0.8}, {"celsius": 350, "log10_per_second": {"r²SCAN+rVV10": 4.1, "HSE06-D3(BJ)": 4.8, "rev-vdW-DF2": 4.1, "RPBE": null, "ωB97M-V": 4.7}, "spread_in_decades": 0.7}]}, {"of": "Backwards from the path's end over saddle 3. The molecule can desorb instead, so this doesn't rank gases by how readily they react.", "rates": [{"celsius": 150, "log10_per_second": {"r²SCAN+rVV10": 9.9, "HSE06-D3(BJ)": 9.8, "rev-vdW-DF2": 9.9, "RPBE": null, "ωB97M-V": 9.8}, "spread_in_decades": 0.1}, {"celsius": 250, "log10_per_second": {"r²SCAN+rVV10": 10.3, "HSE06-D3(BJ)": 10.2, "rev-vdW-DF2": 10.4, "RPBE": null, "ωB97M-V": 10.2}, "spread_in_decades": 0.2}, {"celsius": 350, "log10_per_second": {"r²SCAN+rVV10": 10.6, "HSE06-D3(BJ)": 10.5, "rev-vdW-DF2": 10.6, "RPBE": null, "ωB97M-V": 10.5}, "spread_in_decades": 0.1}]}]}, "states": {"about": "All of these are r²SCAN+rVV10's, unless a key names another method. An atom's number is its place in the cell, and a bonded neighbour is any atom within about 1.3 times the sum of the covalent radii, which at a saddle can be a mere contact. Energies count from the surface before the step, with any arriving gas far away. An imaginary wavenumber is from DFT's curvature along a direction that the optimiser's model gave, so its size is a lower limit. A slab's gap and edges are those of the whole thin slab at its k-points, surface states and underside included, so they aren't the material's own. Where a molecule has no bound empty level, its LUMO is a state of its box. The dipole is the whole cell's, and is positive where its positive end is on top. A bond is called parted once it's over a fifth longer than at first, so its atoms can still be bonded neighbours.", "in_order": [{"state": "the surface before the step", "is": "a minimum", "lengths_Å": {"F129–Li52": 1.99}, "bonded_neighbours_Å": {"Li52": "F110 1.95, F129 1.99, F124 1.99, F122 1.99, F123 1.99", "F129": "Li52 1.99, Li62 1.99, Li61 1.99, Li58 1.99, Li60 2.00"}, "bader_charges_e": {"Li52": 0.92, "F129": -0.91}, "gap_eV": {"r²SCAN+rVV10": 7.77, "HSE06-D3(BJ)": 8.75}, "band_edges_from_the_vacuum_eV": {"r²SCAN+rVV10": {"highest_filled": -8.18, "lowest_empty": -0.41}, "HSE06-D3(BJ)": {"highest_filled": -9.27, "lowest_empty": -0.53}}, "dipole_e_Å": -0.02}, {"state": "the arriving gas", "is": "a molecule of SiI₄", "lengths_Å": {"Si151–I155": 2.44}, "bonded_neighbours_Å": {"Si151": "I155 2.44, I152 2.44, I153 2.44, I154 2.44", "I155": "Si151 2.44"}, "bader_charges_e": {"Si151": 2.04, "I155": -0.51}, "homo_lumo_gap_eV": {"r²SCAN+rVV10": 3.63, "HSE06-D3(BJ)": 4.26}}, {"state": "the path's start", "is": "a minimum", "energy_eV": -0.5, "lengths_Å": {"I155–Li52": 3.33, "Si151–F129": 4.07, "Si151–I155": 2.44, "F129–Li52": 1.99}, "bonded_neighbours_Å": {"Li52": "F110 1.96, F129 1.99, F123 1.99, F124 1.99, F122 2.00, I155 3.33", "F129": "Li61 1.98, Li52 1.99, Li62 1.99, Li58 1.99, Li60 2.00", "Si151": "I152 2.44, I154 2.44, I155 2.44, I153 2.44", "I155": "Si151 2.44, Li52 3.33"}, "bader_charges_e": {"Li52": 0.91, "F129": -0.92, "Si151": 2.03, "I155": -0.5, "sum over the atoms from the gas": 0.03}, "gap_eV": {"r²SCAN+rVV10": 3.59, "HSE06-D3(BJ)": 4.24}, "dipole_e_Å": 0.01, "other_bonds_since_the_reactants": "Li61–I153 and Li62–I154 formed"}, {"state": "saddle 1", "is": "a saddle", "energy_eV": 0.5, "lengths_Å": {"I155–Li52": 3.06, "Si151–F129": 2.18, "Si151–I155": 2.48, "F129–Li52": 2.32}, "angles_deg": {"Si151–I155–Li52": 85, "F129–Li52–I155": 69, "I155–Si151–F129": 84, "Li52–F129–Si151": 114}, "imaginary_wavenumber_per_cm": 187, "bonded_neighbours_Å": {"Li52": "F124 1.91, F123 1.96, F122 2.00, F110 2.07, F129 2.32, I155 3.06", "F129": "Li62 2.17, Li61 2.27, Li52 2.32, Li58 2.46, Si151 2.18", "Si151": "F129 2.18, I154 2.47, I155 2.48, I153 2.48, I152 2.55", "I155": "Si151 2.48, Li52 3.06"}, "bader_charges_e": {"Li52": 0.92, "F129": -0.9, "Si151": 1.98, "I155": -0.49}, "gap_eV": {"r²SCAN+rVV10": 2.5, "HSE06-D3(BJ)": 3.15}, "dipole_e_Å": -0.82, "other_bonds_since_the_reactants": "Li61–I153 and Li62–I154 formed, and Li58–F129 and Li60–F129 parted"}, {"state": "intermediate 1", "is": "a minimum", "energy_eV": 0.38, "lengths_Å": {"I155–Li52": 2.99, "Si151–F129": 1.78, "Si151–I155": 2.53, "F129–Li52": 2.58}, "other_bonds_since_the_reactants": "Li61–I153 and Li62–I154 formed, and Li58–F129, Li60–F129 and Li61–F129 parted"}, {"state": "saddle 2", "is": "a saddle", "energy_eV": 0.43, "lengths_Å": {"I155–Li52": 2.9, "Si151–F129": 1.72, "Si151–I155": 2.61, "F129–Li52": 2.57}, "angles_deg": {"Si151–I155–Li52": 85, "F129–Li52–I155": 66, "I155–Si151–F129": 85, "Li52–F129–Si151": 119}, "imaginary_wavenumber_per_cm": 18, "bonded_neighbours_Å": {"Li52": "F124 1.86, F123 1.97, F122 1.98, F110 2.09, I155 2.90", "F129": "Si151 1.72, Li58 2.49", "Si151": "F129 1.72, I154 2.49, I152 2.54, I155 2.61, I153 2.61", "I155": "Si151 2.61, Li52 2.90"}, "bader_charges_e": {"Li52": 0.91, "F129": -0.93, "Si151": 2.04, "I155": -0.52}, "gap_eV": {"r²SCAN+rVV10": 2.41, "HSE06-D3(BJ)": 3.06}, "dipole_e_Å": -1.01, "other_bonds_since_the_reactants": "Li61–I153 and Li62–I154 formed, and Li58–F129, Li60–F129, Li61–F129 and Li62–F129 parted"}, {"state": "intermediate 2", "is": "a minimum", "energy_eV": 0.29, "lengths_Å": {"I155–Li52": 3.09, "Si151–F129": 1.68, "Si151–I155": 2.59, "F129–Li52": 2.39}, "other_bonds_since_the_reactants": "Li58–I152, Li61–I153 and Li62–I154 formed, and Li60–F129, Li61–F129 and Li62–F129 parted"}, {"state": "saddle 3", "is": "a saddle", "energy_eV": 0.52, "lengths_Å": {"I155–Li52": 2.85, "Si151–F129": 1.64, "Si151–I155": 3.31, "F129–Li52": 2.31}, "angles_deg": {"Si151–I155–Li52": 70, "F129–Li52–I155": 82, "I155–Si151–F129": 79, "Li52–F129–Si151": 128}, "imaginary_wavenumber_per_cm": 66, "bonded_neighbours_Å": {"Li52": "F124 1.85, F123 1.99, F122 2.01, F129 2.31, F110 2.40, I155 2.85", "F129": "Si151 1.64, Li52 2.31", "Si151": "F129 1.64, I152 2.42, I154 2.44, I153 2.52", "I155": "Li52 2.85, Li53 3.01"}, "bader_charges_e": {"Li52": 0.91, "F129": -0.93, "Si151": 2.29, "I155": -0.73}, "gap_eV": {"r²SCAN+rVV10": 2.18, "HSE06-D3(BJ)": 2.79}, "dipole_e_Å": -0.74, "other_bonds_since_the_reactants": "Li53–I155 and Li61–I153 formed, and Li52–F110, Li58–F129, Li60–F129, Li61–F129 and Li62–F129 parted"}, {"state": "the path's end", "is": "a minimum", "energy_eV": 0.33, "lengths_Å": {"I155–Li52": 2.94, "Si151–F129": 1.64, "Si151–I155": 4.65, "F129–Li52": 2.91}, "bonded_neighbours_Å": {"Li52": "F124 1.83, F123 1.94, F122 2.09, I155 2.94", "F129": "Si151 1.64, Li61 2.27, Li58 2.42", "Si151": "F129 1.64, I154 2.41, I152 2.41, I153 2.43", "I155": "Li53 2.80, Li52 2.94"}, "bader_charges_e": {"Li52": 0.92, "F129": -0.92, "Si151": 2.4, "I155": -0.85}, "gap_eV": {"r²SCAN+rVV10": 2.01, "HSE06-D3(BJ)": 2.6}, "dipole_e_Å": -0.63, "other_bonds_since_the_reactants": "Li53–I155 formed, and Li52–F110, Li58–F129, Li60–F129 and Li62–F129 parted"}, {"state": "the surface after the step", "is": "a minimum", "lengths_Å": {"I155–Li52": 2.72}, "bonded_neighbours_Å": {"Li52": "F124 1.84, F123 1.99, F122 2.06, I155 2.72", "I155": "Li52 2.72, Li53 2.83"}, "bader_charges_e": {"Li52": 0.91, "I155": -0.88}, "gap_eV": {"r²SCAN+rVV10": 3.64, "HSE06-D3(BJ)": 3.93}, "band_edges_from_the_vacuum_eV": {"r²SCAN+rVV10": {"highest_filled": -5.76, "lowest_empty": -2.12}, "HSE06-D3(BJ)": {"highest_filled": -6.16, "lowest_empty": -2.24}}, "dipole_e_Å": -1.13, "other_bonds_since_the_reactants": "Li53–I155 formed, and Li52–F110 and Li53–F109 parted"}, {"state": "the leaving gas", "is": "a molecule of SiI₃F", "lengths_Å": {"Si151–F129": 1.58}, "bonded_neighbours_Å": {"F129": "Si151 1.58", "Si151": "F129 1.58, I152 2.42, I153 2.42, I154 2.42"}, "bader_charges_e": {"F129": -0.87, "Si151": 2.5}, "homo_lumo_gap_eV": {"r²SCAN+rVV10": 4.15, "HSE06-D3(BJ)": 4.77}}]}, "structures": {"about": "Positions in Å of the reacting groups and the atoms that hold them, with the vacuum along +z. The minima and saddles are r²SCAN+rVV10's. The slab is periodic in its plane, so two bonded atoms may be printed a cell apart.", "the path's start": "Li52 5.79 5.79 13.95; Li53 6.47 3.07 13.94; Li58 5.11 8.52 13.94; Li60 4.09 6.81 11.99; Li61 2.39 7.83 13.95; Li62 3.07 5.11 13.94; F110 5.79 5.79 11.98; F122 6.83 7.50 13.98; F123 4.77 4.08 13.98; F124 7.50 4.77 14.00; F129 4.09 6.81 13.99; Si151 3.68 6.33 18.01; I152 3.65 6.32 20.44; I153 2.46 8.28 17.19; I154 2.61 4.32 17.14; I155 5.98 6.42 17.22", "saddle 1": "Li52 5.88 5.73 14.08; Li53 6.48 3.05 13.94; Li58 5.17 8.62 14.02; Li60 4.09 6.81 11.82; Li61 2.30 7.88 14.11; Li62 3.02 5.03 14.09; F110 5.75 5.81 12.02; F122 6.77 7.51 13.92; F123 4.78 4.10 13.98; F124 7.52 4.76 13.97; F129 4.01 6.71 15.04; Si151 3.96 6.61 17.22; I152 3.97 6.60 19.77; I153 2.61 8.67 17.01; I154 2.76 4.47 16.94; I155 6.42 6.50 17.00", "saddle 2": "Li52 5.99 5.69 14.10; Li53 6.49 3.05 13.96; Li58 5.20 8.67 14.00; Li60 4.08 6.81 11.81; Li61 2.20 7.96 14.12; Li62 2.96 4.93 14.07; F110 5.75 5.82 12.03; F122 6.75 7.50 13.95; F123 4.76 4.16 13.99; F124 7.57 4.73 13.91; F129 4.14 6.90 15.40; Si151 4.00 6.66 17.10; I152 4.38 7.28 19.53; I153 2.08 8.43 16.97; I154 2.71 4.53 17.14; I155 6.46 5.79 16.96", "saddle 3": "Li52 6.01 5.61 14.34; Li53 6.49 3.06 14.15; Li58 5.23 8.68 13.97; Li60 4.11 6.80 11.80; Li61 2.18 7.96 14.01; Li62 2.97 4.93 13.96; F110 5.76 5.82 11.97; F122 6.72 7.47 14.04; F123 4.71 4.17 13.93; F124 7.58 4.76 13.86; F129 4.24 6.60 15.46; Si151 3.85 6.49 17.05; I152 5.38 7.56 18.60; I153 2.00 8.19 17.03; I154 2.58 4.47 17.53; I155 6.36 4.34 16.87", "the path's end": "Li52 6.06 5.49 14.57; Li53 6.54 2.99 14.19; Li58 5.22 8.66 13.95; Li60 4.12 6.78 11.80; Li61 2.22 7.96 13.92; Li62 2.95 4.95 13.95; F110 5.76 5.81 11.92; F122 6.70 7.43 14.08; F123 4.69 4.26 13.97; F124 7.59 4.76 13.90; F129 3.84 7.21 15.33; Si151 3.64 7.47 16.93; I152 5.85 7.86 17.79; I153 2.27 9.46 17.19; I154 2.53 5.48 17.73; I155 6.38 3.72 16.88"}, "notes_on_the_results": {"doubts": ["This path leaves the surface 1.28 eV above its lowest form, so its reaction energy, and any rise to its products, overstate what the exchange has to cost."]}, "run_times": ["search for a molecule's low forms with the learned potential OrbMol-v2, 2 runs (5 atoms): 11 to 13 s each on 8 vCPUs (AMD EPYC).", "search for the step's paths with the learned potential PET-MAD and D3(BJ) (155 atoms): 3,715 s on 16 vCPUs (Intel Xeon).", "r²SCAN+rVV10 relaxation, with the learned potential PET-MAD choosing the steps, 6 runs (150 to 155 atoms): 31 to 191 s each on 16 vCPUs (AMD EPYC, AMD EPYC 9755, Intel Xeon).", "r²SCAN+rVV10 single point, with a search for lower electronic states, 13 runs (150 to 155 atoms): 37 to 216 s each on 16 vCPUs (AMD EPYC, AMD EPYC 9755, Intel Xeon).", "r²SCAN+rVV10 relaxation of a molecule in the DFT code, with the learned potential PET-MAD choosing the steps, 3 runs (5 atoms): 17 to 26 s each on 8 vCPUs (AMD EPYC, AMD EPYC 9755).", "r²SCAN+rVV10 single point of a molecule in the DFT code, with a search for lower electronic states, 5 runs (5 atoms): 21 to 43 s each on 8 vCPUs (AMD EPYC, AMD EPYC 9755).", "r²SCAN+rVV10 search for saddles and their ends in the DFT code, with the learned potential PET-MAD choosing the steps (155 atoms): 6,104 s on 16 vCPUs (Intel Xeon).", "rev-vdW-DF2 single point of a molecule in the DFT code, with a search for lower electronic states, 4 runs (5 atoms): 13 to 25 s each on 8 vCPUs (AMD EPYC, AMD EPYC 9755).", "RPBE single point of a molecule in the DFT code, with a search for lower electronic states, 4 runs (5 atoms): 8 to 13 s each on 8 vCPUs (AMD EPYC, AMD EPYC 9755).", "HSE06-D3(BJ) single point of a molecule in the DFT code, with a search for lower electronic states, 3 runs (5 atoms): 11 to 17 s each on one H200.", "ωB97M-V single point of a molecule in the DFT code, with a search for lower electronic states, 3 runs (5 atoms): 13 to 20 s each on one H200.", "HSE06-D3(BJ) single point of a molecule in the DFT code, with a search for lower electronic states (5 atoms): 34 s on 8 vCPUs (AMD EPYC 9755).", "ωB97M-V single point of a molecule in the DFT code, with a search for lower electronic states (5 atoms): 111 s on 8 vCPUs (AMD EPYC 9755).", "rev-vdW-DF2 single point, with a search for lower electronic states, 2 runs (150 atoms): 28 to 34 s each on 16 vCPUs (AMD EPYC).", "RPBE single point, with a search for lower electronic states, 2 runs (150 atoms): 17 to 22 s each on 16 vCPUs (AMD EPYC).", "HSE06-D3(BJ) single point, with a search for lower electronic states, 2 runs (150 atoms): 14 to 21 s each on one H200.", "ωB97M-V single point, with a search for lower electronic states, 2 runs (150 atoms): 23 to 25 s each on one H200.", "rev-vdW-DF2 single points on 6 structures in the DFT code, with a search for lower electronic states (155 atoms): 355 s on 16 vCPUs (AMD EPYC).", "RPBE single points on 6 structures in the DFT code, with a search for lower electronic states (155 atoms): 177 s on 16 vCPUs (AMD EPYC).", "HSE06-D3(BJ) single points on 6 structures in the DFT code, with a search for lower electronic states (155 atoms): 107 s on one H100.", "ωB97M-V single points on 6 structures in the DFT code, with a search for lower electronic states (155 atoms): 173 s on one H100.", "r²SCAN+rVV10 force constants by finite differences in the DFT code, 7 runs (150 to 155 atoms): 1,099 to 2,996 s each on 16 vCPUs (AMD EPYC, AMD EPYC 9755, Intel Xeon 6975P-C).", "r²SCAN+rVV10 force constants by finite differences in the DFT code, 2 runs (5 atoms): 80 to 140 s each on 8 vCPUs (AMD EPYC, AMD EPYC 9755).", "search for bound states with the learned potential PET-MAD and D3(BJ) (155 atoms): 316 s on 16 vCPUs (AMD EPYC).", "search for low forms with the learned potential PET-MAD and D3(BJ) (150 atoms): 1,243 s on 16 vCPUs (Intel Xeon).", "r²SCAN+rVV10 relaxation of a molecule in the DFT code, with the learned potential OrbMol-v2 choosing the steps, 2 runs (5 atoms): 15 to 18 s each on 16 vCPUs (AMD EPYC)."]}